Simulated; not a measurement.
{"material": "monolayer ZrSe₂ on Os(0001)", "family": "contacts to monolayer semiconductors", "design": {"channel": "ZrSe2", "contact": "Os", "face": null}, "system": "monolayer ZrSe₂ on Os(0001)", "channel": "ZrSe₂", "contact": "Os", "contact_structure": "hcp", "contact_face": "(0001)", "method": "One unstrained sheet on a slab of the contact, relaxed in r²SCAN+rVV10 by our DFT code, with 0.1 eV of Gaussian smearing, from a structure that the learned potential PET-MAD had chosen and relaxed. The free sheet's HSE06 band edges, with spin–orbit shifts from r²SCAN in VASP, are placed by the electrostatic potential at the sheet's innermost atoms. The values are the cells' weighted mean.", "check_against_measurements": {"summary": "Against published spectra of 18 monolayers on clean conductors (such as those of Bruix et al.), hole barriers were 0.20 eV off (root mean square, and 0.64 at worst), and the change from one channel to another 0.13 eV off, while three monolayer transistors' electron barriers (Xing et al. and Liu et al.) were 0.16 to 0.63 eV under the calculated ones. The change from one contact to another is much less sure: in those spectra it was 0.23 eV off, no better than predicting no change (0.20), and in devices, mostly of thicker flakes that were calculated as one sheet, it was 0.34 eV off against 0.42, a gain that rests on one laboratory's series, with only 5 of 14 large calculated changes measured at half their size or more. One more measured contact gave no result, as its relaxation didn't settle. A later comparison, with one spectrum each of MoSSe, WSSe, PtTe₂, phosphorene, arsenene and PbI₂ (such as that of Sakano et al.), was worse: their hole barriers were 0.38 eV off (0.73 for phosphorene), and a change of channel 0.41 eV, against 0.73 for predicting none. Beyond those, only the dichalcogenides of Mo and W, PtSe₂, InSe and GaSe were compared. The other properties, the metallic compounds and most of the other contacts weren't.", "properties": {"electron barrier": {"bar": "missed, with an error of 0.23 eV in a change of contact in spectra, against 0.20 for predicting no change, though it met the bar in devices and, over all the spectra, for a change of channel", "least_change_taken_as_resolved": "0.45 eV"}, "hole barrier": {"bar": "missed, with an error of 0.23 eV in a change of contact in spectra, against 0.20 for predicting no change, though it met the bar in devices and, over all the spectra, for a change of channel", "least_change_taken_as_resolved": "0.45 eV"}}, "failed": {"a barrier's change between two contacts, against spectra": "an error in a change of 0.23 eV, against a bar of 0.40 and 0.20 for predicting no change, though it beat that against devices"}}, "limits": "This is an ideal, clean and static contact to an undoped sheet, unlike a metal that is evaporated straight onto one. The free sheet's edges are moved rigidly, which leaves out the contact's screening of the gap and the mixing of their states. Barriers read from transistors can be far lower. Only pure Fe, Co and Ni have spin, and no charge density wave is looked for, though a contact's free top layer can relax into one. The sheet can shift one thin slab's work function by up to about 0.3 eV.", "caution": "Some of these results are doubtful; see the notes after them.", "definitions": "The electron barrier is the sheet's conduction edge less the Fermi level, and the hole barrier the Fermi level less its valence edge. The spacing is between the two facing planes of atoms. The work of separation parts the two without letting either relax.", "free_sheet": {"structure": "1T", "lattice_A": [3.792, 3.792], "ionisation_energy_eV": 6.015, "electron_affinity_eV": 4.972}, "values": {"electron_barrier_eV": 0.448, "hole_barrier_eV": 0.594, "work_function_of_slab_underside_eV": 5.401, "vacuum_level_change_on_adding_sheet_eV": -0.421, "rigid_work_of_separation_J_per_m2": 1.917, "spacing_between_outer_planes_A": 2.302}, "cells": [{"contact_thickness": "5 planes", "contact_strains": [0.0189, 0.0189], "area_A2": 87.18, "weight": 0.5, "values": {"electron_barrier_eV": 0.545, "hole_barrier_eV": 0.497, "work_function_of_slab_underside_eV": 5.374, "vacuum_level_change_on_adding_sheet_eV": -0.46, "rigid_work_of_separation_J_per_m2": 2.34, "spacing_between_outer_planes_A": 2.25}, "largest_force_eV_per_A": 0.038, "structure_from_learned_potential": {"cell_A": [[-1.896, 9.853, 0.0], [-7.585, -6.568, 0.0], [0.0, 0.0, 28.085]], "symbols": ["Zr", "Se", "Se", "Zr", "Se", "Se", "Zr", "Se", "Se", "Zr", "Se", "Se", "Zr", "Se", "Se", "Zr", "Se", "Se", "Zr", "Se", "Se", "Os", "Os", "Os", "Os", "Os", "Os", "Os", "Os", "Os", "Os", "Os", "Os", "Os", "Os", "Os", "Os", "Os", "Os", "Os", "Os", "Os", "Os", "Os", "Os", "Os", "Os", "Os", "Os", "Os", "Os", "Os", "Os", "Os", "Os", "Os", "Os", "Os", "Os", "Os", "Os", "Os", "Os", "Os", "Os", "Os", "Os", "Os", "Os", "Os", "Os", "Os", "Os", "Os", "Os", "Os", "Os", "Os", "Os", "Os", "Os", "Os", "Os", "Os", "Os", "Os"], "positions_A": [[-13.746, -3.683, 19.482], [-13.654, -1.484, 21.005], [-11.889, -2.629, 17.767], [-15.587, -0.453, 19.489], [-15.712, 1.732, 21.085], [-13.748, 0.829, 17.969], [-11.786, -0.422, 19.389], [-11.706, 1.7, 21.08], [-9.888, 0.768, 17.767], [-13.702, 2.872, 19.779], [-13.682, 5.187, 21.077], [-11.911, 3.853, 17.967], [-8.033, -0.417, 19.399], [-8.015, 1.736, 21.009], [-5.97, 0.647, 17.97], [-9.879, 2.9, 19.482], [-9.95, 5.088, 21.004], [-8.015, 3.97, 17.726], [-11.804, 6.176, 19.386], [-11.806, 8.344, 20.953], [-9.841, 7.198, 17.774], [0.001, 0.003, 15.449], [-1.169, 2.552, 15.457], [-2.753, 0.27, 15.49], [-4.368, -2.042, 15.491], [-5.976, -4.296, 15.45], [-2.333, 5.054, 15.408], [-3.934, 2.798, 15.464], [-5.565, 0.512, 15.491], [-7.166, -1.776, 15.466], [-3.484, 7.567, 15.465], [-5.08, 5.294, 15.457], [-6.711, 3.031, 15.45], [-8.336, 0.742, 15.459], [-1.459, -0.674, 13.396], [-2.625, 1.853, 13.396], [-4.23, -0.421, 13.396], [-5.834, -2.695, 13.396], [-7.439, -4.968, 13.396], [-3.792, 4.379, 13.396], [-5.397, 2.105, 13.396], [-7.001, -0.168, 13.396], [-1.021, 4.126, 13.396], [-4.959, 6.905, 13.396], [-6.564, 4.632, 13.396], [-8.168, 2.358, 13.396], [-2.188, 6.653, 13.396], [0.0, 0.0, 11.23], [-1.167, 2.526, 11.23], [-2.771, 0.253, 11.23], [-4.376, -2.021, 11.23], [-5.98, -4.295, 11.23], [-2.334, 5.053, 11.23], [-3.938, 2.779, 11.23], [-5.543, 0.505, 11.23], [-7.147, -1.768, 11.23], [-3.501, 7.579, 11.23], [-5.105, 5.305, 11.23], [-6.71, 3.032, 11.23], [-8.314, 0.758, 11.23], [-1.459, -0.674, 9.065], [-2.625, 1.853, 9.065], [-4.23, -0.421, 9.065], [-5.834, -2.695, 9.065], [-7.439, -4.968, 9.065], [-3.792, 4.379, 9.065], [-5.397, 2.105, 9.065], [-7.001, -0.168, 9.065], [-1.021, 4.126, 9.065], [-4.959, 6.905, 9.065], [-6.564, 4.632, 9.065], [-8.168, 2.358, 9.065], [-2.188, 6.653, 9.065], [0.0, 0.0, 7.0], [-1.167, 2.526, 7.0], [-2.771, 0.253, 7.0], [-4.376, -2.021, 7.0], [-5.98, -4.295, 7.0], [-2.334, 5.053, 7.0], [-3.938, 2.779, 7.0], [-5.543, 0.505, 7.0], [-7.147, -1.768, 7.0], [-3.501, 7.579, 7.0], [-5.105, 5.305, 7.0], [-6.71, 3.032, 7.0], [-8.314, 0.758, 7.0]]}, "structure_after_dft": {"cell_A": [[-1.896, 9.853, 0.0], [-7.585, -6.568, 0.0], [0.0, 0.0, 28.085]], "symbols": ["Zr", "Se", "Se", "Zr", "Se", "Se", "Zr", "Se", "Se", "Zr", "Se", "Se", "Zr", "Se", "Se", "Zr", "Se", "Se", "Zr", "Se", "Se", "Os", "Os", "Os", "Os", "Os", "Os", "Os", "Os", "Os", "Os", "Os", "Os", "Os", "Os", "Os", "Os", "Os", "Os", "Os", "Os", "Os", "Os", "Os", "Os", "Os", "Os", "Os", "Os", "Os", "Os", "Os", "Os", "Os", "Os", "Os", "Os", "Os", "Os", "Os", "Os", "Os", "Os", "Os", "Os", "Os", "Os", "Os", "Os", "Os", "Os", "Os", "Os", "Os", "Os", "Os", "Os", "Os", "Os", "Os", "Os", "Os", "Os", "Os", "Os", "Os"], "positions_A": [[-13.812, -3.812, 19.591], [-13.386, -1.466, 20.696], [-12.396, -2.774, 17.565], [-15.465, -0.451, 19.595], [-15.887, 1.797, 20.824], [-13.834, 0.924, 17.954], [-11.596, -0.433, 18.434], [-11.697, 1.514, 20.821], [-9.763, 1.262, 17.563], [-13.71, 2.865, 19.855], [-13.549, 5.284, 20.82], [-11.97, 3.73, 17.953], [-8.144, -0.6, 18.45], [-8.143, 1.466, 20.699], [-5.851, 0.656, 17.953], [-9.964, 3.006, 19.593], [-10.124, 5.311, 20.7], [-8.023, 3.961, 17.738], [-11.911, 6.345, 18.446], [-11.818, 8.34, 20.189], [-9.488, 6.823, 17.568], [0.01, 0.023, 15.482], [-1.187, 2.558, 15.516], [-2.765, 0.25, 15.498], [-4.381, -2.025, 15.498], [-5.965, -4.315, 15.482], [-2.334, 5.053, 15.589], [-3.896, 2.792, 15.501], [-5.544, 0.512, 15.498], [-7.18, -1.737, 15.502], [-3.512, 7.535, 15.502], [-5.068, 5.306, 15.516], [-6.734, 3.029, 15.482], [-8.332, 0.725, 15.515], [-1.459, -0.674, 13.452], [-2.625, 1.853, 13.452], [-4.23, -0.421, 13.452], [-5.834, -2.695, 13.452], [-7.439, -4.968, 13.452], [-3.792, 4.379, 13.452], [-5.397, 2.105, 13.452], [-7.001, -0.168, 13.452], [-1.021, 4.126, 13.452], [-4.959, 6.905, 13.452], [-6.564, 4.632, 13.452], [-8.168, 2.358, 13.452], [-2.188, 6.653, 13.452], [0.0, 0.0, 11.304], [-1.167, 2.526, 11.304], [-2.771, 0.253, 11.304], [-4.376, -2.021, 11.304], [-5.98, -4.295, 11.304], [-2.334, 5.053, 11.304], [-3.938, 2.779, 11.304], [-5.543, 0.505, 11.304], [-7.147, -1.768, 11.304], [-3.501, 7.579, 11.304], [-5.105, 5.305, 11.304], [-6.71, 3.032, 11.304], [-8.314, 0.758, 11.304], [-1.459, -0.674, 9.152], [-2.625, 1.853, 9.152], [-4.23, -0.421, 9.152], [-5.834, -2.695, 9.152], [-7.439, -4.968, 9.152], [-3.792, 4.379, 9.152], [-5.397, 2.105, 9.152], [-7.001, -0.168, 9.152], [-1.021, 4.126, 9.152], [-4.959, 6.905, 9.152], [-6.564, 4.632, 9.152], [-8.168, 2.358, 9.152], [-2.188, 6.653, 9.152], [0.0, 0.0, 7.108], [-1.167, 2.526, 7.108], [-2.771, 0.253, 7.108], [-4.376, -2.021, 7.108], [-5.98, -4.295, 7.108], [-2.334, 5.053, 7.108], [-3.938, 2.779, 7.108], [-5.543, 0.505, 7.108], [-7.147, -1.768, 7.108], [-3.501, 7.579, 7.108], [-5.105, 5.305, 7.108], [-6.71, 3.032, 7.108], [-8.314, 0.758, 7.108]]}}, {"contact_thickness": "6 planes", "contact_strains": [0.0189, 0.0189], "area_A2": 87.18, "weight": 0.5, "values": {"electron_barrier_eV": 0.352, "hole_barrier_eV": 0.691, "work_function_of_slab_underside_eV": 5.428, "vacuum_level_change_on_adding_sheet_eV": -0.383, "rigid_work_of_separation_J_per_m2": 1.494, "spacing_between_outer_planes_A": 2.355}, "largest_force_eV_per_A": 0.034, "structure_from_learned_potential": {"cell_A": [[-1.896, 9.853, 0.0], [-7.585, -6.568, 0.0], [0.0, 0.0, 30.237]], "symbols": ["Zr", "Se", "Se", "Zr", "Se", "Se", "Zr", "Se", "Se", "Zr", "Se", "Se", "Zr", "Se", "Se", "Zr", "Se", "Se", "Zr", "Se", "Se", "Os", "Os", "Os", "Os", "Os", "Os", "Os", "Os", "Os", "Os", "Os", "Os", "Os", "Os", "Os", "Os", "Os", "Os", "Os", "Os", "Os", "Os", "Os", "Os", "Os", "Os", "Os", "Os", "Os", "Os", "Os", "Os", "Os", "Os", "Os", "Os", "Os", "Os", "Os", "Os", "Os", "Os", "Os", "Os", "Os", "Os", "Os", "Os", "Os", "Os", "Os", "Os", "Os", "Os", "Os", "Os", "Os", "Os", "Os", "Os", "Os", "Os", "Os", "Os", "Os", "Os", "Os", "Os", "Os", "Os", "Os", "Os", "Os", "Os", "Os", "Os", "Os", "Os"], "positions_A": [[-11.78, -0.421, 21.532], [-11.701, 1.699, 23.227], [-9.881, 0.77, 19.914], [-13.698, 2.873, 21.929], [-13.679, 5.187, 23.228], [-11.907, 3.855, 20.117], [-9.875, 2.9, 21.63], [-9.944, 5.088, 23.155], [-8.011, 3.971, 19.875], [-11.799, 6.176, 21.54], [-11.803, 8.347, 23.103], [-9.837, 7.202, 19.925], [-6.158, 2.886, 21.631], [-6.063, 5.087, 23.152], [-4.298, 3.936, 19.918], [-7.998, 6.117, 21.639], [-8.122, 8.301, 23.237], [-6.161, 7.398, 20.117], [-9.924, 9.436, 21.55], [-9.907, 11.59, 23.159], [-7.863, 10.5, 20.12], [0.001, 0.003, 17.597], [-1.17, 2.552, 17.605], [-2.753, 0.27, 17.639], [-4.368, -2.042, 17.639], [-5.977, -4.296, 17.598], [-2.333, 5.053, 17.555], [-3.934, 2.798, 17.612], [-5.566, 0.512, 17.639], [-7.166, -1.777, 17.614], [-3.485, 7.567, 17.613], [-5.08, 5.295, 17.605], [-6.711, 3.031, 17.598], [-8.336, 0.742, 17.607], [-1.459, -0.674, 15.545], [-2.625, 1.853, 15.545], [-4.23, -0.421, 15.545], [-5.834, -2.695, 15.545], [-7.439, -4.968, 15.545], [-3.792, 4.379, 15.545], [-5.397, 2.105, 15.545], [-7.001, -0.168, 15.545], [-1.021, 4.126, 15.545], [-4.959, 6.905, 15.545], [-6.564, 4.632, 15.545], [-8.168, 2.358, 15.545], [-2.188, 6.653, 15.545], [0.0, 0.0, 13.376], [-1.167, 2.526, 13.376], [-2.771, 0.253, 13.376], [-4.376, -2.021, 13.376], [-5.98, -4.295, 13.376], [-2.334, 5.053, 13.376], [-3.938, 2.779, 13.376], [-5.543, 0.505, 13.376], [-7.147, -1.768, 13.376], [-3.501, 7.579, 13.376], [-5.105, 5.305, 13.376], [-6.71, 3.032, 13.376], [-8.314, 0.758, 13.376], [-1.459, -0.674, 11.234], [-2.625, 1.853, 11.234], [-4.23, -0.421, 11.234], [-5.834, -2.695, 11.234], [-7.439, -4.968, 11.234], [-3.792, 4.379, 11.234], [-5.397, 2.105, 11.234], [-7.001, -0.168, 11.234], [-1.021, 4.126, 11.234], [-4.959, 6.905, 11.234], [-6.564, 4.632, 11.234], [-8.168, 2.358, 11.234], [-2.188, 6.653, 11.234], [0.0, 0.0, 9.065], [-1.167, 2.526, 9.065], [-2.771, 0.253, 9.065], [-4.376, -2.021, 9.065], [-5.98, -4.295, 9.065], [-2.334, 5.053, 9.065], [-3.938, 2.779, 9.065], [-5.543, 0.505, 9.065], [-7.147, -1.768, 9.065], [-3.501, 7.579, 9.065], [-5.105, 5.305, 9.065], [-6.71, 3.032, 9.065], [-8.314, 0.758, 9.065], [-1.459, -0.674, 7.0], [-2.625, 1.853, 7.0], [-4.23, -0.421, 7.0], [-5.834, -2.695, 7.0], [-7.439, -4.968, 7.0], [-3.792, 4.379, 7.0], [-5.397, 2.105, 7.0], [-7.001, -0.168, 7.0], [-1.021, 4.126, 7.0], [-4.959, 6.905, 7.0], [-6.564, 4.632, 7.0], [-8.168, 2.358, 7.0], [-2.188, 6.653, 7.0]]}, "structure_after_dft": {"cell_A": [[-1.896, 9.853, 0.0], [-7.585, -6.568, 0.0], [0.0, 0.0, 30.237]], "symbols": ["Zr", "Se", "Se", "Zr", "Se", "Se", "Zr", "Se", "Se", "Zr", "Se", "Se", "Zr", "Se", "Se", "Zr", "Se", "Se", "Zr", "Se", "Se", "Os", "Os", "Os", "Os", "Os", "Os", "Os", "Os", "Os", "Os", "Os", "Os", "Os", "Os", "Os", "Os", "Os", "Os", "Os", "Os", "Os", "Os", "Os", "Os", "Os", "Os", "Os", "Os", "Os", "Os", "Os", "Os", "Os", "Os", "Os", "Os", "Os", "Os", "Os", "Os", "Os", "Os", "Os", "Os", "Os", "Os", "Os", "Os", "Os", "Os", "Os", "Os", "Os", "Os", "Os", "Os", "Os", "Os", "Os", "Os", "Os", "Os", "Os", "Os", "Os", "Os", "Os", "Os", "Os", "Os", "Os", "Os", "Os", "Os", "Os", "Os", "Os", "Os"], "positions_A": [[-11.775, -0.397, 21.369], [-11.698, 1.671, 23.142], [-9.841, 0.846, 19.811], [-13.706, 2.867, 21.908], [-13.678, 5.204, 23.146], [-11.924, 3.793, 20.077], [-9.865, 2.933, 21.607], [-10.012, 5.137, 23.065], [-8.019, 3.961, 19.806], [-11.844, 6.17, 21.378], [-11.815, 8.34, 22.943], [-9.8, 7.108, 19.815], [-6.206, 2.874, 21.608], [-6.0, 5.1, 23.061], [-4.408, 3.929, 19.811], [-7.985, 6.072, 21.608], [-8.158, 8.289, 23.149], [-6.214, 7.428, 20.077], [-9.914, 9.397, 21.391], [-9.938, 11.503, 23.07], [-7.82, 10.513, 20.08], [0.009, 0.011, 17.566], [-1.17, 2.565, 17.571], [-2.757, 0.264, 17.592], [-4.373, -2.038, 17.593], [-5.976, -4.308, 17.566], [-2.334, 5.052, 17.523], [-3.928, 2.801, 17.567], [-5.56, 0.512, 17.593], [-7.171, -1.772, 17.567], [-3.486, 7.558, 17.568], [-5.069, 5.289, 17.571], [-6.723, 3.034, 17.566], [-8.346, 0.736, 17.57], [-1.459, -0.674, 15.53], [-2.625, 1.853, 15.53], [-4.23, -0.421, 15.53], [-5.834, -2.695, 15.53], [-7.439, -4.968, 15.53], [-3.792, 4.379, 15.53], [-5.397, 2.105, 15.53], [-7.001, -0.168, 15.53], [-1.021, 4.126, 15.53], [-4.959, 6.905, 15.53], [-6.564, 4.632, 15.53], [-8.168, 2.358, 15.53], [-2.188, 6.653, 15.53], [0.0, 0.0, 13.401], [-1.167, 2.526, 13.401], [-2.771, 0.253, 13.401], [-4.376, -2.021, 13.401], [-5.98, -4.295, 13.401], [-2.334, 5.053, 13.401], [-3.938, 2.779, 13.401], [-5.543, 0.505, 13.401], [-7.147, -1.768, 13.401], [-3.501, 7.579, 13.401], [-5.105, 5.305, 13.401], [-6.71, 3.032, 13.401], [-8.314, 0.758, 13.401], [-1.459, -0.674, 11.231], [-2.625, 1.853, 11.231], [-4.23, -0.421, 11.231], [-5.834, -2.695, 11.231], [-7.439, -4.968, 11.231], [-3.792, 4.379, 11.231], [-5.397, 2.105, 11.231], [-7.001, -0.168, 11.231], [-1.021, 4.126, 11.231], [-4.959, 6.905, 11.231], [-6.564, 4.632, 11.231], [-8.168, 2.358, 11.231], [-2.188, 6.653, 11.231], [0.0, 0.0, 9.105], [-1.167, 2.526, 9.105], [-2.771, 0.253, 9.105], [-4.376, -2.021, 9.105], [-5.98, -4.295, 9.105], [-2.334, 5.053, 9.105], [-3.938, 2.779, 9.105], [-5.543, 0.505, 9.105], [-7.147, -1.768, 9.105], [-3.501, 7.579, 9.105], [-5.105, 5.305, 9.105], [-6.71, 3.032, 9.105], [-8.314, 0.758, 9.105], [-1.459, -0.674, 7.058], [-2.625, 1.853, 7.058], [-4.23, -0.421, 7.058], [-5.834, -2.695, 7.058], [-7.439, -4.968, 7.058], [-3.792, 4.379, 7.058], [-5.397, 2.105, 7.058], [-7.001, -0.168, 7.058], [-1.021, 4.126, 7.058], [-4.959, 6.905, 7.058], [-6.564, 4.632, 7.058], [-8.168, 2.358, 7.058], [-2.188, 6.653, 7.058]]}}], "notes_on_the_results": {"notes": ["a bond in the sheet has changed by over 10%, so the barriers only say where the free sheet's edges would lie"]}, "run_times": ["starting structure from the learned potential PET-MAD, 2 runs (86 to 99 atoms): 53 to 58 s each on 16 vCPUs (AMD EPYC, Intel Xeon).", "r²SCAN+rVV10 relaxation in our DFT code, 2 runs (86 atoms): 863 to 5,557 s each on 16 vCPUs (Intel Xeon).", "r²SCAN+rVV10 single point in our DFT code, 2 runs (86 to 99 atoms): 173 to 445 s each on 60 vCPUs (AMD EPYC, Intel Xeon).", "r²SCAN+rVV10 single points on the whole and its two parts in our DFT code (86 atoms): 168 s on 16 vCPUs (AMD EPYC).", "r²SCAN+rVV10 relaxation in our DFT code (99 atoms): 308 s on 60 vCPUs (AMD EPYC).", "r²SCAN+rVV10 single points on the whole and its two parts in our DFT code (99 atoms): 107 s on 60 vCPUs (AMD EPYC)."]}